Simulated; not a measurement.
{"formula": "AlN", "crystal": "AlN", "space_group": "P6_3mc", "property": "how much a point defect lowers the lattice thermal conductivity", "of": {"defect": "Co between the atoms", "charge": -1, "unpaired_electrons": 0, "masses_amu": {"Co": 58.9}, "1e20_per_cm3_as_percent_of_the_atoms": 0.1}, "series": ["Defects between the atoms in AlN, at a charge of −1, as scatterers of heat", "Co between the atoms in AlN, at each charge, as a scatterer of heat", "Co between the atoms in different crystals, at a charge of −1, as a scatterer of heat"], "method": {"programs": "VASP 6.6.1 for the forces, phono3py 4.13 for three-phonon scattering and the Boltzmann equation, FourPhonon 1.3 for four-phonon scattering, and our own scripts for the sum over the three lowest branches, isotope scattering (by Tamura's formula), relaxations, force constants and T-matrix", "steps": ["The defect's spin and starting structure were taken from a separate search of ours in VASP, among several structures. By that search's energies in r²SCAN, set against HSE06's band edges, this is its stable charge for Fermi levels from 4.63 to 5.6 eV above the valence-band top, in a gap of 5.6 eV.", "It was relaxed in r²SCAN in supercells of 72 and 192 sites, and from r²SCAN's structure in HSE06 and in PBEsol in 72, each at that method's own lattice constants, in a uniform background charge. Since one k-point can distort a defect in the small supercell, r²SCAN relaxed it there with 3 symmetric ones, and the force that one alone then leaves was taken out of the other two methods' relaxations. Its distances and stretching constants are given for the large supercell in r²SCAN, and for the small one in the other two.", "In each of those, force constants were calculated for the guest and its first neighbours, and for any far-moved or spin-bearing atoms and their neighbours, by moves of ±0.02 Å, with symmetry used for equivalent atoms. In r²SCAN's small supercell that was done for the nearest 16 atoms, out to about the second neighbours, and every method takes the outer ones' part from there. HSE06 and PBEsol take the change from the small supercell to the large one from r²SCAN. Further out, to about 9 Å, the change in the force constants comes from the defect's strain and the pure crystal's third-order constants.", "Each phonon's rate of scattering is the T-matrix's, which holds to all orders for one defect in an endless crystal (after Mingo and others, 2010). It's averaged over the defect's orientations, multiplied by the concentration, and added to the phonon's other rates. A rate that is given for a frequency is a weighted mean over the phonons within about 12% of it, each scaled to it as the fourth power (or within about 20% and as the square, for the pure crystal's). So near a sharp resonance it can be far from the rate at that very frequency. Mass and bonds interfere, so their separate parts don't add up to the whole. A resonance here is a frequency at which one scattering channel's phase shift rises through an odd multiple of π/2, where that channel scatters as strongly as it can. It may be sharp or very broad, and is counted only if the shift goes on by at least 0.1π before it falls back. The shifts are found with the crystal's spectrum smoothed over about 0.2% of its highest frequency, so a resonance that needs a sharper feature of that spectrum, such as a flat band's edge, isn't counted. In 200 tests on coarser grids of frequencies and wavevectors, 96% gave the same result within 3%. In the others the lowest resonance moved by up to 60%, or was found on only one grid.", "The pure crystal was relaxed in each method, at 0 K and with no thermal expansion. HSE06's was relaxed in r²SCAN with the hybrid's change in the forces and stress added, as found in a supercell of 72 atoms.", "Its harmonic force constants come from moving each atom by ±0.02 Å, in r²SCAN in a supercell of 192 atoms. HSE06's and PBEsol's are those, plus the method's own difference from r²SCAN in 72 atoms. Each supercell has one k-point, away from Γ, and a cutoff of 420 eV. The dipoles' long-range part has VASP's Born charges in PBEsol, and the electronic permittivity in r²SCAN from our DFT code. It's multiplied by 1.01 in HSE06 and 0.92 in PBEsol, as fitted to their distant force constants.", "Its third- and fourth-order constants were fitted to the forces in small, randomly shaken supercells, in r²SCAN and in PBEsol. HSE06 has no fit of its own. It takes r²SCAN's, with the third order multiplied by 0.99, the ratio of the two methods' cubic forces in one shaken supercell.", "The conductivity is the lattice's alone, with three-phonon, four-phonon and natural isotope scattering, and is a mean over directions unless one is named. Relaxation times were summed over a mesh of 10,625 wavevectors, except in the three lowest branches, which our own script summed over 6,000 distinct ones that crowd towards Γ. There the three- and four-phonon rates are interpolated, with the three-phonon ones near Γ calculated on meshes two and four times as fine. For longer waves than were calculated, both are taken to fall as the square of the frequency. What the full solution of the Boltzmann equation adds to the relaxation times' result was taken from a mesh of 2,025 wavevectors, and the tunnelling between branches was added."], "known_error": "This method missed our pass mark against measurements at 300 K. For 11 impurities that give few free carriers, r²SCAN's added thermal resistivity is typically off by a factor of 1.6, either way, where the mark was 1.5. The worst three are off by 2.5 to 3, and the conductivity itself typically by 22%. Of 21 pairs of their samples that differ clearly, 15 are in the right order. A twelfth impurity gave no result. No interstitial is in that check. It's much worse for dopants that give free carriers. For five in Si, 3C-SiC and GaN, the measured added resistivity is typically four times r²SCAN's, and can be far more, probably because the carriers' own scattering is left out. So these values aren't those of a crystal with that many free carriers. The change in the force constants is cut off beyond the nearest atoms, in every method alike. Against r²SCAN's own forces for a frozen sound wave, on ten dopants, that put the bonds' part of the scattering off by about 10% in the middle of the acoustic band, and by a typical factor of 1.5 (2.7 at worst) at the lowest frequencies tested, either way. Against published calculations of 12 defects, r²SCAN's added resistivity is within 40% for nine. For three shallow dopants it's about two to four times smaller than theirs, which we haven't explained."}, "results": {"r²SCAN": {"mean_conductivity_at_300_K_without_free_carriers_W_per_m_K": {"pure": 339, "1e17 per cm³": 338, "1e18 per cm³": 328, "1e19 per cm³": 268, "1e20 per cm³": 130, "1e21 per cm³": 42.3}, "defects_per_cm3_that_lower_it_by": {"a tenth": 3.6e+18, "half": 5.3e+19}, "with_1e20_defects_per_cm3": {"fall_at_300_K_percent": 62, "added_thermal_resistivity_at_300_K_m_K_per_kW": 4.7, "conductivity_at_300_K_with_part_of_the_scattering_W_per_m_K": {"the change of the bonds alone, as if the guest had no mass": 187}, "other_conductivities_W_per_m_K": {"across c, at 300 K": {"pure": 347, "with_defects": 130}, "along c, at 300 K": {"pure": 324, "with_defects": 132}, "at 200 K": {"pure": 724, "with_defects": 184}, "at 400 K": {"pure": 219, "with_defects": 104}, "at 600 K": {"pure": 129, "with_defects": 75.5}, "with boundaries that limit free paths to 20 nm, at 300 K": {"pure": 36.8, "with_defects": 26.0}, "with boundaries that limit free paths to 100 nm, at 300 K": {"pure": 103, "with_defects": 50.0}, "with boundaries that limit free paths to 1000 nm, at 300 K": {"pure": 227, "with_defects": 80.8}}, "below_which_half_of_the_heat_is_carried_by_relaxation_times_at_300_K": {"frequency_THz": {"pure": 5.4}, "free_path_nm": {"pure": 280}}, "mean_scattering_rates_of_phonons_at_300_K_per_ns": {"2 THz": {"by_the_defects": 1.0, "by_their_bonds_alone": 0.21, "in_the_pure_crystal": 3.2}, "3 THz": {"by_the_defects": 9.0, "by_their_bonds_alone": 1.2, "in_the_pure_crystal": 7.0}, "4 THz": {"by_the_defects": 100, "by_their_bonds_alone": 4.5, "in_the_pure_crystal": 13}, "6 THz": {"by_the_defects": 100, "by_their_bonds_alone": 45, "in_the_pure_crystal": 32}, "8 THz": {"by_the_defects": 150, "by_their_bonds_alone": 160, "in_the_pure_crystal": 63}, "12 THz": {"by_the_defects": 150, "by_their_bonds_alone": 190, "in_the_pure_crystal": 150}}}, "lowest_resonance": {"frequency_THz": 4.5}, "the_guest's_neighbours": [{"to": "3 N", "distance_Å": 1.95, "stretching_constant_eV_per_Å2": 8.8}, {"to": "3 Al", "distance_Å": 2.13, "stretching_constant_eV_per_Å2": 10.6}, {"to": "3 Al", "distance_Å": 2.36, "stretching_constant_eV_per_Å2": 3.8}], "principal_stiffnesses_against_moving_that_atom_alone_eV_per_Å2": {"Co": [17.1, 18.8, 18.8]}}, "HSE06": {"mean_conductivity_at_300_K_without_free_carriers_W_per_m_K": {"pure": 334, "1e17 per cm³": 333, "1e18 per cm³": 324, "1e19 per cm³": 267, "1e20 per cm³": 132, "1e21 per cm³": 42.7}, "defects_per_cm3_that_lower_it_by": {"a tenth": 3.8e+18, "half": 5.6e+19}, "with_1e20_defects_per_cm3": {"fall_at_300_K_percent": 60, "added_thermal_resistivity_at_300_K_m_K_per_kW": 4.6, "conductivity_at_300_K_with_part_of_the_scattering_W_per_m_K": {"the change of the bonds alone, as if the guest had no mass": 189}, "other_conductivities_W_per_m_K": {"across c, at 300 K": {"pure": 342, "with_defects": 131}, "along c, at 300 K": {"pure": 320, "with_defects": 135}, "at 200 K": {"pure": 712, "with_defects": 186}, "at 400 K": {"pure": 216, "with_defects": 105}, "at 600 K": {"pure": 127, "with_defects": 76.4}, "with boundaries that limit free paths to 20 nm, at 300 K": {"pure": 36.8, "with_defects": 26.5}, "with boundaries that limit free paths to 100 nm, at 300 K": {"pure": 102, "with_defects": 51.4}, "with boundaries that limit free paths to 1000 nm, at 300 K": {"pure": 224, "with_defects": 83.0}}, "below_which_half_of_the_heat_is_carried_by_relaxation_times_at_300_K": {"frequency_THz": {"pure": 5.3}, "free_path_nm": {"pure": 280}}, "mean_scattering_rates_of_phonons_at_300_K_per_ns": {"2 THz": {"by_the_defects": 1.1, "by_their_bonds_alone": 0.2, "in_the_pure_crystal": 3.3}, "3 THz": {"by_the_defects": 9.3, "by_their_bonds_alone": 1.2, "in_the_pure_crystal": 7.1}, "4 THz": {"by_the_defects": 120, "by_their_bonds_alone": 4.3, "in_the_pure_crystal": 14}, "6 THz": {"by_the_defects": 94, "by_their_bonds_alone": 41, "in_the_pure_crystal": 32}, "8 THz": {"by_the_defects": 140, "by_their_bonds_alone": 150, "in_the_pure_crystal": 65}, "12 THz": {"by_the_defects": 150, "by_their_bonds_alone": 180, "in_the_pure_crystal": 150}}}, "lowest_resonance": {"frequency_THz": 4.4}, "the_guest's_neighbours": [{"to": "3 N", "distance_Å": 1.95, "stretching_constant_eV_per_Å2": 9.0}, {"to": "3 Al", "distance_Å": 2.12, "stretching_constant_eV_per_Å2": 10.4}, {"to": "3 Al", "distance_Å": 2.36, "stretching_constant_eV_per_Å2": 3.5}], "principal_stiffnesses_against_moving_that_atom_alone_eV_per_Å2": {"Co": [16.4, 18.3, 18.3]}}, "PBEsol": {"mean_conductivity_at_300_K_without_free_carriers_W_per_m_K": {"pure": 308, "1e17 per cm³": 307, "1e18 per cm³": 299, "1e19 per cm³": 245, "1e20 per cm³": 120, "1e21 per cm³": 38.3}, "defects_per_cm3_that_lower_it_by": {"a tenth": 3.8e+18, "half": 5.4e+19}, "with_1e20_defects_per_cm3": {"fall_at_300_K_percent": 61, "added_thermal_resistivity_at_300_K_m_K_per_kW": 5.1, "conductivity_at_300_K_with_part_of_the_scattering_W_per_m_K": {"the change of the bonds alone, as if the guest had no mass": 171}, "other_conductivities_W_per_m_K": {"across c, at 300 K": {"pure": 314, "with_defects": 119}, "along c, at 300 K": {"pure": 297, "with_defects": 123}, "at 200 K": {"pure": 644, "with_defects": 165}, "at 400 K": {"pure": 201, "with_defects": 96.4}, "at 600 K": {"pure": 118, "with_defects": 70.3}, "with boundaries that limit free paths to 20 nm, at 300 K": {"pure": 35.5, "with_defects": 25.4}, "with boundaries that limit free paths to 100 nm, at 300 K": {"pure": 97.6, "with_defects": 48.6}, "with boundaries that limit free paths to 1000 nm, at 300 K": {"pure": 211, "with_defects": 77.8}}, "below_which_half_of_the_heat_is_carried_by_relaxation_times_at_300_K": {"frequency_THz": {"pure": 5.2}, "free_path_nm": {"pure": 260}}, "mean_scattering_rates_of_phonons_at_300_K_per_ns": {"2 THz": {"by_the_defects": 1.3, "by_their_bonds_alone": 0.28, "in_the_pure_crystal": 3.7}, "3 THz": {"by_the_defects": 11, "by_their_bonds_alone": 1.6, "in_the_pure_crystal": 7.8}, "4 THz": {"by_the_defects": 110, "by_their_bonds_alone": 5.7, "in_the_pure_crystal": 15}, "6 THz": {"by_the_defects": 110, "by_their_bonds_alone": 62, "in_the_pure_crystal": 36}, "8 THz": {"by_the_defects": 140, "by_their_bonds_alone": 160, "in_the_pure_crystal": 70}, "12 THz": {"by_the_defects": 150, "by_their_bonds_alone": 190, "in_the_pure_crystal": 180}}}, "lowest_resonance": {"frequency_THz": 4.6}, "the_guest's_neighbours": [{"to": "3 N", "distance_Å": 1.94, "stretching_constant_eV_per_Å2": 8.6}, {"to": "3 Al", "distance_Å": 2.14, "stretching_constant_eV_per_Å2": 10.2}, {"to": "3 Al", "distance_Å": 2.37, "stretching_constant_eV_per_Å2": 3.8}], "principal_stiffnesses_against_moving_that_atom_alone_eV_per_Å2": {"Co": [16.1, 18.2, 18.3]}}}, "agreement": "At 300 K, 1e20 of these defects per cm³ lower the mean conductivity by 62% in r²SCAN, 60% in HSE06 and 61% in PBEsol. So the methods agree closely on the added resistivity, whose largest value is 1.11 times the smallest. The lowest resonance is at 4.5 THz in r²SCAN, 4.4 THz in HSE06 and 4.6 THz in PBEsol.", "structure": {"host": {"cell_in_Å": {"r²SCAN": {"a": 3.105, "c": 4.976}, "HSE06": {"a": 3.104, "c": 4.975}, "PBEsol": {"a": 3.113, "c": 4.982}}, "sites_in_r²SCAN": [["Al", "2b", 0.3333, 0.6667, 0.0017], ["N", "2b", 0.3333, 0.6667, 0.3833]], "starting_structure": "a measured one from the Crystallography Open Database"}, "the_guest's_place_in_r²SCAN_as_fractions_of_the_cell": [0.002, 0.001, 0.323], "nearby_atoms_in_r²SCAN_in_Å_from_the_guest_with_x_along_a_and_y_in_the_plane_of_a_and_b": [["Co", 0.0, 0.0, 0.0], ["N", 1.65, -0.97, 0.35], ["N", -0.01, 1.92, 0.35], ["N", -1.66, -0.96, 0.35], ["Al", 1.64, 0.95, 0.96], ["Al", -1.65, 0.95, 0.96], ["Al", 0.0, -1.91, 0.96], ["Al", 1.5, -0.87, -1.59], ["Al", 0.0, 1.74, -1.59], ["Al", -1.51, -0.87, -1.59], ["N", 1.59, 0.92, -2.27], ["N", -1.6, 0.92, -2.27], ["N", 0.0, -1.85, -2.27], ["N", 1.58, 0.91, 2.84], ["N", 0.0, -1.83, 2.85], ["N", -1.58, 0.91, 2.85]]}, "notes": {"on all the methods": ["These values are for this defect alone, spread at random, with no clusters or precipitates. The higher concentrations may be far more than the crystal can dissolve.", "A charged defect comes with free carriers or with other defects that balance its charge, and their own scattering is left out, as is any heat that carriers conduct. For a shallow dopant, the free carriers can scatter more than the dopant does.", "The charge's pull on the ions is included only within the supercell. In 16 tests in r²SCAN, carrying it on to 11 Å by Coulomb's law typically raised the added resistivity by about 10% (from −4 to +21%), so it's probably a little low here, unless other charges screen that pull. The rates at the lowest frequencies typically rose by half, and at most nearly threefold, while some others fell. In 56 more tests it moved the lowest resonance by over 10% in about a tenth, and at most by a factor of two.", "Spin–orbit coupling is left out.", "In r²SCAN, the added resistivity at 1e20 per cm³ changes by 2% without the finest mesh of wavevectors, by relaxation times, and by 2.6% if the second neighbours' own force constants come from the strain alone.", "In the small supercell, one k-point leaves a force of up to 0.12 eV/Å in r²SCAN on the structure that was relaxed with several. So the defect feels its periodic images strongly there, and the other methods' differences from r²SCAN are less sure.", "The pure crystal's own force constants and scattering rates were calculated once beforehand, in 203 core-hours, which the runs below leave out.", "VASP prints its BRMIX warning once in a charged cell's first, rough run, since that starts from neutral atoms' density. That one is harmless."]}, "run_times": ["r²SCAN relaxation in VASP, 2 runs (73 to 193 atoms): 559 to 687 s each on 32 vCPUs (AMD EPYC, Intel Xeon).", "r²SCAN relaxation in VASP (73 atoms): 97 s on 16 vCPUs (AMD EPYC).", "r²SCAN force constants in VASP (73 atoms): 1,838 s on 16 vCPUs (AMD EPYC).", "the change in the force constants, and the supercell's stability, 4 runs: 2 to 3 s each on 4 vCPUs (AMD EPYC, Intel Xeon).", "r²SCAN force constants in VASP, 2 runs (193 atoms): 1,961 to 2,585 s each on 32 vCPUs (AMD EPYC, Intel Xeon).", "the T-matrix, and the Boltzmann equation in phono3py, 3 runs: 175 to 329 s each on 16 vCPUs (AMD EPYC, Intel Xeon).", "the scattering's phase shifts, for any resonances, 3 runs: 67 to 69 s each on 16 vCPUs (AMD EPYC, Intel Xeon).", "HSE06 relaxation in VASP (73 atoms): 1,647 s on 16 vCPUs (AMD EPYC).", "HSE06 force constants in VASP (73 atoms): 4,774 s on 16 vCPUs (AMD EPYC).", "PBEsol relaxation in VASP (73 atoms): 95 s on 16 vCPUs (AMD EPYC).", "PBEsol force constants in VASP (73 atoms): 444 s on 16 vCPUs (AMD EPYC)."]}